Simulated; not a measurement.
{"material": "amorphous Ga₀.₈Sr₀.₂O₁.₄ on GaN", "family": "amorphous insulators on GaN and silicon carbide", "design": {"channel": "GaN", "host": "Ga", "guest": "Sr", "share": 0.2, "nitrogen": 0}, "what": "one periodic stack of amorphous Ga₀.₈Sr₀.₂O₁.₄ and GaN(0001), with two interfaces", "formula": "Ga160Sr10H18N120O79", "method": "Quenched from the melt with the learned potential PET-MAD, and partly relaxed in r²SCAN with the channel's inner planes held. The barriers use this stack's line-up, HSE06 edges for the channel, and dielectric-dependent PBE0 edges for the vibrating glass. The channel is two mirrored halves, whose backs are capped with hydrogen and face each other across a gap.", "check_against_measurements": {"summary": "Barriers for holes were compared with 18 photoemission values from three groups, mostly of simple oxides on GaN. A change of insulator within one group's values was 0.63 eV off, against 1.03 eV for predicting no change, but among the metal oxides alone it was hardly better than predicting no change. Barriers for electrons failed the same check (1.6 eV off, no better than no change), and oxynitrides, the interface's own dipole and the other properties are unchecked.", "properties": {"barrier for holes": {"bar": "missed, with an error in a change of 0.63 eV, where 0.5 was allowed and predicting no change gives 1.03", "least_change_taken_as_resolved": "0.65 eV"}}, "failed": {"barrier for electrons": "an error in a change of 1.63 eV, against a bar of 0.50 and 1.60 for predicting no change"}}, "known_limit": "Against 12 measured cases on GaN and SiC, ten of this method's conduction edges were within about 0.8 eV, as often high as low. MgO's was about 3 eV too low, and that of an oxide of Al and Ti 1.5 eV too high. So a change in the barrier for electrons between insulators was no better than predicting none.", "caveats": ["By our own rule, a cell is partly crystallised if its cations' strongest Bragg peak is over half a perfect crystal's. Glassy ones have 0.15 to 0.4 of it, and some lie between.", "The hybrid's gaps of these glasses can miss those of real films by about 2 eV either way. Silica's is 9.9 eV against a measured 8.9 (Afanas'ev and Stesmans, 2000), and MgO's barriers on GaN are 2.3 eV for holes and 0.1 for electrons, against a measured 1.2 and 2.8 (Supardan and colleagues, 2019)."], "against_photoemission": "This very pair wasn't compared. In the check's Ga₂O₃ on GaN, the insulator's conduction edge over the channel's valence edge is 0.38 eV below one group's measured value, and the barrier for holes is within 0.1 eV of one group's measured value. This design may miss by another amount.", "quench_ps": 13.8, "partly_crystallised": false, "strongest_bragg_peak_of_the_cations": 0.282, "barriers_ev": {"electrons": 1.233, "holes": 0.769}, "r2scan_gap_at_one_k_point_ev": 2.044, "largest_force_left_ev_angstrom": 0.027, "structure_from_learned_potential": {"lattice_angstrom": [[9.567, 5.524, 0.0], [-9.567, 5.524, 0.0], [0.0, 0.0, 47.478]], "sites_fractional": [["Ga", 0.9964, 0.4975, 0.5937], ["Ga", 0.1661, 0.8316, 0.5911], ["Ga", 0.001, 0.9955, 0.5902], ["Ga", 0.1605, 0.3299, 0.5906], ["Ga", 0.3397, 0.666, 0.5945], ["Ga", 0.3287, 0.1646, 0.589], ["Ga", 0.4986, 0.4975, 0.59], ["Ga", 0.6686, 0.8337, 0.59], ["Ga", 0.4993, 0.0047, 0.5898], ["Ga", 0.6639, 0.3331, 0.5904], ["Ga", 0.833, 0.6655, 0.5901], ["Ga", 0.8313, 0.1662, 0.5869], ["N", 0.1692, 0.6637, 0.5802], ["N", 0.3296, 0.9968, 0.5766], ["N", 0.1625, 0.1658, 0.5765], ["N", 0.3306, 0.4978, 0.5785], ["N", 0.5004, 0.8353, 0.5786], ["N", 0.4969, 0.3311, 0.5769], ["N", 0.6663, 0.6663, 0.5769], ["N", 0.8349, 0.9985, 0.5769], ["N", 0.6647, 0.1683, 0.576], ["N", 0.8332, 0.4988, 0.5776], ["N", 0.0, 0.8292, 0.5768], ["N", 0.9983, 0.3356, 0.5769], ["Ga", 0.1672, 0.6657, 0.5377], ["Ga", 0.3325, 0.9992, 0.5359], ["Ga", 0.1659, 0.1668, 0.5359], ["Ga", 0.3328, 0.5001, 0.5369], ["Ga", 0.4994, 0.8331, 0.5368], ["Ga", 0.4998, 0.3332, 0.536], ["Ga", 0.667, 0.6667, 0.536], ["Ga", 0.8338, 0.9992, 0.5358], ["Ga", 0.6658, 0.1671, 0.5354], ["Ga", 0.834, 0.4997, 0.5366], ["Ga", 0.0003, 0.8327, 0.536], ["Ga", 0.0006, 0.3349, 0.536], ["N", 0.0, 0.5, 0.5228], ["N", 0.1667, 0.8333, 0.5228], ["N", 0.0, 0.0, 0.5228], ["N", 0.1667, 0.3333, 0.5228], ["N", 0.3333, 0.6667, 0.5228], ["N", 0.3333, 0.1667, 0.5228], ["N", 0.5, 0.5, 0.5228], ["N", 0.6667, 0.8333, 0.5228], ["N", 0.5, 0.0, 0.5228], ["N", 0.6667, 0.3333, 0.5228], ["N", 0.8333, 0.6667, 0.5228], ["N", 0.8333, 0.1667, 0.5228], ["Ga", 0.0, 0.5, 0.4816], ["Ga", 0.1667, 0.8333, 0.4816], ["Ga", 0.0, 0.0, 0.4816], ["Ga", 0.1667, 0.3333, 0.4816], ["Ga", 0.3333, 0.6667, 0.4816], ["Ga", 0.3333, 0.1667, 0.4816], ["Ga", 0.5, 0.5, 0.4816], ["Ga", 0.6667, 0.8333, 0.4816], ["Ga", 0.5, 0.0, 0.4816], ["Ga", 0.6667, 0.3333, 0.4816], ["Ga", 0.8333, 0.6667, 0.4816], ["Ga", 0.8333, 0.1667, 0.4816], ["N", 0.1667, 0.6667, 0.4681], ["N", 0.3333, 1.0, 0.4681], ["N", 0.1667, 0.1667, 0.4681], ["N", 0.3333, 0.5, 0.4681], ["N", 0.5, 0.8333, 0.4681], ["N", 0.5, 0.3333, 0.4681], ["N", 0.6667, 0.6667, 0.4681], ["N", 0.8333, 1.0, 0.4681], ["N", 0.6667, 0.1667, 0.4681], ["N", 0.8333, 0.5, 0.4681], ["N", 0.0, 0.8333, 0.4681], ["N", 1.0, 0.3333, 0.4681], ["Ga", 0.1667, 0.6667, 0.4269], ["Ga", 0.3333, 1.0, 0.4269], ["Ga", 0.1667, 0.1667, 0.4269], ["Ga", 0.3333, 0.5, 0.4269], ["Ga", 0.5, 0.8333, 0.4269], ["Ga", 0.5, 0.3333, 0.4269], ["Ga", 0.6667, 0.6667, 0.4269], ["Ga", 0.8333, 1.0, 0.4269], ["Ga", 0.6667, 0.1667, 0.4269], ["Ga", 0.8333, 0.5, 0.4269], ["Ga", 0.0, 0.8333, 0.4269], ["Ga", 1.0, 0.3333, 0.4269], ["N", 0.0, 0.5, 0.4134], ["N", 0.1667, 0.8333, 0.4134], ["N", 0.0, 0.0, 0.4134], ["N", 0.1667, 0.3333, 0.4134], ["N", 0.3333, 0.6667, 0.4134], ["N", 0.3333, 0.1667, 0.4134], ["N", 0.5, 0.5, 0.4134], ["N", 0.6667, 0.8333, 0.4134], ["N", 0.5, 0.0, 0.4134], ["N", 0.6667, 0.3333, 0.4134], ["N", 0.8333, 0.6667, 0.4134], ["N", 0.8333, 0.1667, 0.4134], ["Ga", 0.0, 0.5, 0.3721], ["Ga", 0.1667, 0.8333, 0.3721], ["Ga", 0.0, 0.0, 0.3721], ["Ga", 0.1667, 0.3333, 0.3721], ["Ga", 0.3333, 0.6667, 0.3721], ["Ga", 0.3333, 0.1667, 0.3721], ["Ga", 0.5, 0.5, 0.3721], ["Ga", 0.6667, 0.8333, 0.3721], ["Ga", 0.5, 0.0, 0.3721], ["Ga", 0.6667, 0.3333, 0.3721], ["Ga", 0.8333, 0.6667, 0.3721], ["Ga", 0.8333, 0.1667, 0.3721], ["N", 0.1667, 0.6667, 0.3587], ["N", 0.3333, 1.0, 0.3587], ["N", 0.1667, 0.1667, 0.3587], ["N", 0.3333, 0.5, 0.3587], ["N", 0.5, 0.8333, 0.3587], ["N", 0.5, 0.3333, 0.3587], ["N", 0.6667, 0.6667, 0.3587], ["N", 0.8333, 1.0, 0.3587], ["N", 0.6667, 0.1667, 0.3587], ["N", 0.8333, 0.5, 0.3587], ["N", 0.0, 0.8333, 0.3587], ["N", 1.0, 0.3333, 0.3587], ["H", 0.3333, 1.0, 0.3372], ["H", 0.1667, 0.1667, 0.3372], ["H", 0.3333, 0.5, 0.3372], ["H", 0.5, 0.8333, 0.3372], ["H", 0.6667, 0.6667, 0.3372], ["H", 0.6667, 0.1667, 0.3372], ["H", 0.8333, 0.5, 0.3372], ["H", 0.0, 0.8333, 0.3372], ["H", 1.0, 0.3333, 0.3372], ["Ga", 0.003, 0.5073, 0.0009], ["Ga", 0.1754, 0.8376, 0.9971], ["Ga", 0.007, 0.0106, 0.9963], ["Ga", 0.1685, 0.3374, 0.0002], ["Ga", 0.3369, 0.6693, 0.9997], ["Ga", 0.3401, 0.1755, 0.997], ["Ga", 0.5027, 0.5032, 0.0048], ["Ga", 0.6753, 0.8384, 0.0031], ["Ga", 0.5098, 0.0044, 0.9999], ["Ga", 0.6704, 0.3325, 0.0029], ["Ga", 0.8347, 0.669, 0.0005], ["Ga", 0.8412, 0.1745, 0.0021], ["N", 0.173, 0.6726, 0.0133], ["N", 0.3412, 0.0069, 0.0112], ["N", 0.1727, 0.172, 0.0126], ["N", 0.3337, 0.5037, 0.0139], ["N", 0.5039, 0.8352, 0.0135], ["N", 0.5021, 0.3346, 0.0148], ["N", 0.6721, 0.6715, 0.0154], ["N", 0.843, 0.0079, 0.0141], ["N", 0.6714, 0.1665, 0.0147], ["N", 0.8358, 0.5048, 0.0145], ["N", 0.006, 0.8395, 0.0104], ["N", 0.0053, 0.3406, 0.0143], ["Ga", 0.1677, 0.6679, 0.0544], ["Ga", 0.3342, 0.0013, 0.0534], ["Ga", 0.1676, 0.1669, 0.0538], ["Ga", 0.3322, 0.5004, 0.0552], ["Ga", 0.4999, 0.8334, 0.0548], ["Ga", 0.4991, 0.3318, 0.0553], ["Ga", 0.6682, 0.6676, 0.0559], ["Ga", 0.8361, 0.0017, 0.0549], ["Ga", 0.6669, 0.1659, 0.0555], ["Ga", 0.8339, 0.501, 0.0552], ["Ga", 0.0017, 0.8352, 0.0532], ["Ga", 0.001, 0.3345, 0.0551], ["N", 0.0, 0.5, 0.0682], ["N", 0.1667, 0.8333, 0.0682], ["N", 0.0, 0.0, 0.0682], ["N", 0.1667, 0.3333, 0.0682], ["N", 0.3333, 0.6667, 0.0682], ["N", 0.3333, 0.1667, 0.0682], ["N", 0.5, 0.5, 0.0682], ["N", 0.6667, 0.8333, 0.0682], ["N", 0.5, 0.0, 0.0682], ["N", 0.6667, 0.3333, 0.0682], ["N", 0.8333, 0.6667, 0.0682], ["N", 0.8333, 0.1667, 0.0682], ["Ga", 0.0, 0.5, 0.1094], ["Ga", 0.1667, 0.8333, 0.1094], ["Ga", 0.0, 0.0, 0.1094], ["Ga", 0.1667, 0.3333, 0.1094], ["Ga", 0.3333, 0.6667, 0.1094], ["Ga", 0.3333, 0.1667, 0.1094], ["Ga", 0.5, 0.5, 0.1094], ["Ga", 0.6667, 0.8333, 0.1094], ["Ga", 0.5, 0.0, 0.1094], ["Ga", 0.6667, 0.3333, 0.1094], ["Ga", 0.8333, 0.6667, 0.1094], ["Ga", 0.8333, 0.1667, 0.1094], ["N", 0.1667, 0.6667, 0.1229], ["N", 0.3333, 1.0, 0.1229], ["N", 0.1667, 0.1667, 0.1229], ["N", 0.3333, 0.5, 0.1229], ["N", 0.5, 0.8333, 0.1229], ["N", 0.5, 0.3333, 0.1229], ["N", 0.6667, 0.6667, 0.1229], ["N", 0.8333, 1.0, 0.1229], ["N", 0.6667, 0.1667, 0.1229], ["N", 0.8333, 0.5, 0.1229], ["N", 0.0, 0.8333, 0.1229], ["N", 1.0, 0.3333, 0.1229], ["Ga", 0.1667, 0.6667, 0.1641], ["Ga", 0.3333, 1.0, 0.1641], ["Ga", 0.1667, 0.1667, 0.1641], ["Ga", 0.3333, 0.5, 0.1641], ["Ga", 0.5, 0.8333, 0.1641], ["Ga", 0.5, 0.3333, 0.1641], ["Ga", 0.6667, 0.6667, 0.1641], ["Ga", 0.8333, 1.0, 0.1641], ["Ga", 0.6667, 0.1667, 0.1641], ["Ga", 0.8333, 0.5, 0.1641], ["Ga", 0.0, 0.8333, 0.1641], ["Ga", 1.0, 0.3333, 0.1641], ["N", 0.0, 0.5, 0.1776], ["N", 0.1667, 0.8333, 0.1776], ["N", 0.0, 0.0, 0.1776], ["N", 0.1667, 0.3333, 0.1776], ["N", 0.3333, 0.6667, 0.1776], ["N", 0.3333, 0.1667, 0.1776], ["N", 0.5, 0.5, 0.1776], ["N", 0.6667, 0.8333, 0.1776], ["N", 0.5, 0.0, 0.1776], ["N", 0.6667, 0.3333, 0.1776], ["N", 0.8333, 0.6667, 0.1776], ["N", 0.8333, 0.1667, 0.1776], ["Ga", 0.0, 0.5, 0.2188], ["Ga", 0.1667, 0.8333, 0.2188], ["Ga", 0.0, 0.0, 0.2188], ["Ga", 0.1667, 0.3333, 0.2188], ["Ga", 0.3333, 0.6667, 0.2188], ["Ga", 0.3333, 0.1667, 0.2188], ["Ga", 0.5, 0.5, 0.2188], ["Ga", 0.6667, 0.8333, 0.2188], ["Ga", 0.5, 0.0, 0.2188], ["Ga", 0.6667, 0.3333, 0.2188], ["Ga", 0.8333, 0.6667, 0.2188], ["Ga", 0.8333, 0.1667, 0.2188], ["N", 0.1667, 0.6667, 0.2323], ["N", 0.3333, 1.0, 0.2323], ["N", 0.1667, 0.1667, 0.2323], ["N", 0.3333, 0.5, 0.2323], ["N", 0.5, 0.8333, 0.2323], ["N", 0.5, 0.3333, 0.2323], ["N", 0.6667, 0.6667, 0.2323], ["N", 0.8333, 1.0, 0.2323], ["N", 0.6667, 0.1667, 0.2323], ["N", 0.8333, 0.5, 0.2323], ["N", 0.0, 0.8333, 0.2323], ["N", 1.0, 0.3333, 0.2323], ["H", 0.3333, 1.0, 0.2538], ["H", 0.1667, 0.1667, 0.2538], ["H", 0.3333, 0.5, 0.2538], ["H", 0.5, 0.8333, 0.2538], ["H", 0.6667, 0.6667, 0.2538], ["H", 0.6667, 0.1667, 0.2538], ["H", 0.8333, 0.5, 0.2538], ["H", 0.0, 0.8333, 0.2538], ["H", 1.0, 0.3333, 0.2538], ["O", 0.7253, 0.4633, 0.6803], ["O", 0.8839, 0.2926, 0.8066], ["O", 0.3559, 0.6189, 0.7605], ["O", 0.5093, 0.5083, 0.9662], ["Ga", 0.4973, 0.522, 0.8284], ["O", 0.6609, 0.3419, 0.6294], ["O", 0.7795, 0.9996, 0.8388], ["O", 0.8405, 0.6421, 0.7298], ["O", 0.8167, 0.2887, 0.6705], ["O", 0.123, 0.1479, 0.9063], ["O", 0.5357, 0.9885, 0.9597], ["Ga", 0.8522, 0.2619, 0.7685], ["Ga", 0.9576, 0.0127, 0.9211], ["O", 0.4328, 0.2423, 0.8822], ["Ga", 0.2621, 0.259, 0.7115], ["O", 0.6821, 0.2469, 0.7595], ["Ga", 0.3586, 0.838, 0.9438], ["Ga", 0.9969, 0.7903, 0.7138], ["O", 0.771, 0.0682, 0.7638], ["Ga", 0.4949, 0.747, 0.7851], ["O", 0.6462, 0.6423, 0.6734], ["Ga", 0.6716, 0.5105, 0.6469], ["O", 0.3328, 0.1603, 0.7297], ["O", 0.6426, 0.4406, 0.9153], ["Ga", 0.9959, 0.3537, 0.947], ["O", 0.1674, 0.8574, 0.7309], ["O", 0.8429, 0.1867, 0.9624], ["O", 0.1709, 0.8436, 0.6311], ["O", 0.3554, 0.0815, 0.7905], ["O", 0.3378, 0.9592, 0.6793], ["O", 0.8415, 0.659, 0.6295], ["O", 0.524, 0.5153, 0.6285], ["O", 0.8067, 0.1563, 0.6256], ["O", 0.523, 0.694, 0.8191], ["O", 0.0314, 0.0569, 0.9585], ["O", 0.6489, 0.3143, 0.9651], ["O", 0.606, 0.4759, 0.8068], ["Ga", 0.6402, 0.4626, 0.9523], ["Ga", 0.7949, 0.9166, 0.7527], ["Sr", 0.2348, 0.4536, 0.8779], ["O", 0.0088, 0.6757, 0.6774], ["Ga", 0.2112, 0.4381, 0.7641], ["O", 0.9924, 0.5014, 0.9629], ["O", 0.2678, 0.4315, 0.7221], ["Ga", 0.4325, 0.0086, 0.8134], ["O", 0.244, 0.294, 0.7749], ["Sr", 0.2103, 0.0614, 0.8631], ["O", 0.9895, 0.8944, 0.6823], ["Ga", 0.0261, 0.4708, 0.8181], ["Ga", 0.5906, 0.0523, 0.761], ["O", 0.1187, 0.2926, 0.6289], ["O", 0.5597, 0.5481, 0.8657], ["O", 0.0213, 0.3811, 0.7496], ["O", 0.4966, 0.9919, 0.7265], ["Sr", 0.8208, 0.6528, 0.7855], ["Ga", 0.7435, 0.7532, 0.9383], ["Ga", 0.3298, 1.0, 0.7163], ["Ga", 0.0727, 0.3554, 0.7136], ["Ga", 0.3046, 0.8196, 0.8754], ["Ga", 0.1362, 0.1484, 0.6467], ["Ga", 0.9111, 0.3919, 0.8792], ["O", 0.8781, 0.8939, 0.7864], ["O", 0.9506, 0.9237, 0.734], ["O", 0.7532, 0.9496, 0.7124], ["Ga", 0.1863, 0.2927, 0.8121], ["O", 0.8998, 0.827, 0.9168], ["O", 0.3241, 0.3703, 0.8379], ["O", 0.8659, 0.5321, 0.874], ["Ga", 0.6895, 0.5693, 0.7063], ["O", 0.7955, 0.641, 0.9612], ["O", 0.0151, 0.4081, 0.9107], ["O", 0.0672, 0.4421, 0.6821], ["O", 0.6817, 0.8342, 0.6297], ["Ga", 0.9036, 0.9557, 0.823], ["Ga", 0.6642, 0.1828, 0.6471], ["Ga", 0.7628, 0.154, 0.8342], ["O", 0.1195, 0.7799, 0.8785], ["O", 0.713, 0.862, 0.9648], ["Ga", 0.9033, 0.4848, 0.6708], ["O", 0.1663, 0.4505, 0.8019], ["Ga", 0.7764, 0.001, 0.6486], ["O", 0.0843, 0.1105, 0.8233], ["O", 0.6095, 0.1519, 0.8197], ["O", 0.46, 0.7287, 0.698], ["O", 0.4956, 0.0559, 0.6273], ["Ga", 0.9786, 0.3074, 0.6498], ["O", 0.5327, 0.4985, 0.7279], ["O", 0.6153, 0.7626, 0.7555], ["O", 0.7561, 0.2313, 0.869], ["O", 0.9923, 0.4747, 0.6325], ["O", 0.3484, 0.4124, 0.9187], ["O", 0.9175, 0.8136, 0.8413], ["Sr", 0.5112, 0.1674, 0.9231], ["Sr", 0.9906, 0.662, 0.9232], ["Ga", 0.5338, 0.6719, 0.6488], ["O", 0.0635, 0.186, 0.7178], ["Ga", 0.2128, 0.2292, 0.9404], ["O", 0.2002, 0.8239, 0.9592], ["Ga", 0.3276, 0.0183, 0.6448], ["O", 0.3467, 0.9473, 0.8469], ["O", 0.3584, 0.6767, 0.9589], ["Ga", 0.9767, 0.6904, 0.852], ["Sr", 0.6163, 0.797, 0.8709], ["O", 0.0446, 0.4238, 0.8533], ["O", 0.6321, 0.0087, 0.6671], ["Sr", 0.1407, 0.0299, 0.7696], ["O", 0.7865, 0.0042, 0.9139], ["Ga", 0.5814, 0.9221, 0.7018], ["Ga", 0.4273, 0.5737, 0.9406], ["Sr", 0.6351, 0.35, 0.8484], ["Ga", 0.9938, 0.8046, 0.6494], ["O", 0.3789, 0.6713, 0.6332], ["Ga", 0.494, 0.4213, 0.8945], ["O", 0.4844, 0.91, 0.7866], ["O", 0.5802, 0.6847, 0.9193], ["Sr", 0.4939, 0.3079, 0.768], ["O", 0.3846, 0.9174, 0.9097], ["O", 0.9458, 0.1139, 0.6663], ["O", 0.2577, 0.2127, 0.6755], ["O", 0.005, 0.9742, 0.6289], ["O", 0.2924, 0.1442, 0.627], ["O", 0.986, 0.6125, 0.8165], ["Ga", 0.4635, 0.6213, 0.7289], ["O", 0.3638, 0.6963, 0.8763], ["Ga", 0.9383, 0.0157, 0.701], ["Ga", 0.7125, 0.0138, 0.947], ["Sr", 0.2435, 0.6984, 0.6708], ["O", 0.3409, 0.1947, 0.9581], ["O", 0.1565, 0.3465, 0.9604]]}, "structure_after_r2scan": {"lattice_angstrom": [[9.567, 5.524, 0.0], [-9.567, 5.524, 0.0], [0.0, 0.0, 47.478]], "sites_fractional": [["Ga", 0.9944, 0.4952, 0.5938], ["Ga", 0.164, 0.8297, 0.5912], ["Ga", 0.9997, 0.9941, 0.5903], ["Ga", 0.1589, 0.3284, 0.5909], ["Ga", 0.3381, 0.6647, 0.5947], ["Ga", 0.3276, 0.1635, 0.5894], ["Ga", 0.497, 0.4963, 0.5903], ["Ga", 0.6668, 0.8317, 0.5907], ["Ga", 0.4973, 0.0033, 0.5898], ["Ga", 0.6628, 0.3319, 0.5906], ["Ga", 0.8312, 0.6639, 0.5902], ["Ga", 0.8293, 0.1642, 0.5872], ["N", 0.1675, 0.662, 0.5802], ["N", 0.3279, 0.9956, 0.5766], ["N", 0.1614, 0.1646, 0.5766], ["N", 0.3291, 0.4964, 0.5786], ["N", 0.4994, 0.8342, 0.5787], ["N", 0.4958, 0.3302, 0.5771], ["N", 0.6649, 0.6652, 0.5771], ["N", 0.8332, 0.9968, 0.5771], ["N", 0.6632, 0.167, 0.576], ["N", 0.8321, 0.4977, 0.5776], ["N", 0.9984, 0.8278, 0.5768], ["N", 0.9965, 0.3335, 0.577], ["Ga", 0.167, 0.6655, 0.5378], ["Ga", 0.3323, 0.9991, 0.536], ["Ga", 0.1659, 0.1667, 0.536], ["Ga", 0.3326, 0.4998, 0.537], ["Ga", 0.4994, 0.8331, 0.537], ["Ga", 0.4997, 0.3331, 0.5361], ["Ga", 0.6669, 0.6667, 0.5362], ["Ga", 0.8335, 0.999, 0.536], ["Ga", 0.6657, 0.1671, 0.5356], ["Ga", 0.8339, 0.4997, 0.5367], ["Ga", 0.0001, 0.8325, 0.5361], ["Ga", 0.0004, 0.3347, 0.5362], ["N", 0.0, 0.5, 0.5228], ["N", 0.1667, 0.8333, 0.5228], ["N", 0.0, 0.0, 0.5228], ["N", 0.1667, 0.3333, 0.5228], ["N", 0.3333, 0.6667, 0.5228], ["N", 0.3333, 0.1667, 0.5228], ["N", 0.5, 0.5, 0.5228], ["N", 0.6667, 0.8333, 0.5228], ["N", 0.5, 0.0, 0.5228], ["N", 0.6667, 0.3333, 0.5228], ["N", 0.8333, 0.6667, 0.5228], ["N", 0.8333, 0.1667, 0.5228], ["Ga", 0.0, 0.5, 0.4816], ["Ga", 0.1667, 0.8333, 0.4816], ["Ga", 0.0, 0.0, 0.4816], ["Ga", 0.1667, 0.3333, 0.4816], ["Ga", 0.3333, 0.6667, 0.4816], ["Ga", 0.3333, 0.1667, 0.4816], ["Ga", 0.5, 0.5, 0.4816], ["Ga", 0.6667, 0.8333, 0.4816], ["Ga", 0.5, 0.0, 0.4816], ["Ga", 0.6667, 0.3333, 0.4816], ["Ga", 0.8333, 0.6667, 0.4816], ["Ga", 0.8333, 0.1667, 0.4816], ["N", 0.1667, 0.6667, 0.4681], ["N", 0.3333, 1.0, 0.4681], ["N", 0.1667, 0.1667, 0.4681], ["N", 0.3333, 0.5, 0.4681], ["N", 0.5, 0.8333, 0.4681], ["N", 0.5, 0.3333, 0.4681], ["N", 0.6667, 0.6667, 0.4681], ["N", 0.8333, 1.0, 0.4681], ["N", 0.6667, 0.1667, 0.4681], ["N", 0.8333, 0.5, 0.4681], ["N", 0.0, 0.8333, 0.4681], ["N", 1.0, 0.3333, 0.4681], ["Ga", 0.1667, 0.6667, 0.4269], ["Ga", 0.3333, 1.0, 0.4269], ["Ga", 0.1667, 0.1667, 0.4269], ["Ga", 0.3333, 0.5, 0.4269], ["Ga", 0.5, 0.8333, 0.4269], ["Ga", 0.5, 0.3333, 0.4269], ["Ga", 0.6667, 0.6667, 0.4269], ["Ga", 0.8333, 1.0, 0.4269], ["Ga", 0.6667, 0.1667, 0.4269], ["Ga", 0.8333, 0.5, 0.4269], ["Ga", 0.0, 0.8333, 0.4269], ["Ga", 1.0, 0.3333, 0.4269], ["N", 0.0, 0.5, 0.4134], ["N", 0.1667, 0.8333, 0.4134], ["N", 0.0, 0.0, 0.4134], ["N", 0.1667, 0.3333, 0.4134], ["N", 0.3333, 0.6667, 0.4134], ["N", 0.3333, 0.1667, 0.4134], ["N", 0.5, 0.5, 0.4134], ["N", 0.6667, 0.8333, 0.4134], ["N", 0.5, 0.0, 0.4134], ["N", 0.6667, 0.3333, 0.4134], ["N", 0.8333, 0.6667, 0.4134], ["N", 0.8333, 0.1667, 0.4134], ["Ga", 0.0, 0.5, 0.3721], ["Ga", 0.1667, 0.8333, 0.3721], ["Ga", 0.0, 0.0, 0.3721], ["Ga", 0.1667, 0.3333, 0.3721], ["Ga", 0.3333, 0.6667, 0.3721], ["Ga", 0.3333, 0.1667, 0.3721], ["Ga", 0.5, 0.5, 0.3721], ["Ga", 0.6667, 0.8333, 0.3721], ["Ga", 0.5, 0.0, 0.3721], ["Ga", 0.6667, 0.3333, 0.3721], ["Ga", 0.8333, 0.6667, 0.3721], ["Ga", 0.8333, 0.1667, 0.3721], ["N", 0.1667, 0.6667, 0.3587], ["N", 0.3333, 1.0, 0.3587], ["N", 0.1667, 0.1667, 0.3587], ["N", 0.3333, 0.5, 0.3587], ["N", 0.5, 0.8333, 0.3587], ["N", 0.5, 0.3333, 0.3587], ["N", 0.6667, 0.6667, 0.3587], ["N", 0.8333, 1.0, 0.3587], ["N", 0.6667, 0.1667, 0.3587], ["N", 0.8333, 0.5, 0.3587], ["N", 0.0, 0.8333, 0.3587], ["N", 1.0, 0.3333, 0.3587], ["H", 0.3333, 1.0, 0.3372], ["H", 0.1667, 0.1667, 0.3372], ["H", 0.3333, 0.5, 0.3372], ["H", 0.5, 0.8333, 0.3372], ["H", 0.6667, 0.6667, 0.3372], ["H", 0.6667, 0.1667, 0.3372], ["H", 0.8333, 0.5, 0.3372], ["H", 0.0, 0.8333, 0.3372], ["H", 1.0, 0.3333, 0.3372], ["Ga", 0.001, 0.5051, 0.0006], ["Ga", 0.1728, 0.8351, 0.9972], ["Ga", 0.0048, 0.0082, 0.9963], ["Ga", 0.1659, 0.3346, 0.0001], ["Ga", 0.3345, 0.6668, 0.9994], ["Ga", 0.3374, 0.173, 0.9968], ["Ga", 0.5002, 0.5009, 0.0044], ["Ga", 0.6724, 0.8356, 0.0029], ["Ga", 0.5069, 0.0022, 0.9997], ["Ga", 0.6679, 0.3303, 0.0024], ["Ga", 0.8321, 0.6665, 0.0002], ["Ga", 0.8384, 0.1719, 0.002], ["N", 0.1711, 0.6702, 0.0133], ["N", 0.339, 0.0049, 0.0113], ["N", 0.1705, 0.1698, 0.0126], ["N", 0.3316, 0.5016, 0.0137], ["N", 0.5014, 0.8331, 0.0134], ["N", 0.5001, 0.3328, 0.0146], ["N", 0.6696, 0.6691, 0.0152], ["N", 0.8404, 0.0053, 0.014], ["N", 0.669, 0.1645, 0.0146], ["N", 0.8337, 0.5026, 0.0143], ["N", 0.0035, 0.837, 0.0104], ["N", 0.003, 0.3382, 0.0142], ["Ga", 0.1675, 0.6676, 0.0543], ["Ga", 0.334, 0.0012, 0.0533], ["Ga", 0.1674, 0.1668, 0.0537], ["Ga", 0.3319, 0.5002, 0.0549], ["Ga", 0.4995, 0.8332, 0.0546], ["Ga", 0.4989, 0.3317, 0.0551], ["Ga", 0.6679, 0.6672, 0.0557], ["Ga", 0.8358, 0.0014, 0.0548], ["Ga", 0.6666, 0.1658, 0.0553], ["Ga", 0.8336, 0.5007, 0.055], ["Ga", 0.0011, 0.8347, 0.0531], ["Ga", 0.0008, 0.3343, 0.055], ["N", 0.0, 0.5, 0.0682], ["N", 0.1667, 0.8333, 0.0682], ["N", 0.0, 0.0, 0.0682], ["N", 0.1667, 0.3333, 0.0682], ["N", 0.3333, 0.6667, 0.0682], ["N", 0.3333, 0.1667, 0.0682], ["N", 0.5, 0.5, 0.0682], ["N", 0.6667, 0.8333, 0.0682], ["N", 0.5, 0.0, 0.0682], ["N", 0.6667, 0.3333, 0.0682], ["N", 0.8333, 0.6667, 0.0682], ["N", 0.8333, 0.1667, 0.0682], ["Ga", 0.0, 0.5, 0.1094], ["Ga", 0.1667, 0.8333, 0.1094], ["Ga", 0.0, 0.0, 0.1094], ["Ga", 0.1667, 0.3333, 0.1094], ["Ga", 0.3333, 0.6667, 0.1094], ["Ga", 0.3333, 0.1667, 0.1094], ["Ga", 0.5, 0.5, 0.1094], ["Ga", 0.6667, 0.8333, 0.1094], ["Ga", 0.5, 0.0, 0.1094], ["Ga", 0.6667, 0.3333, 0.1094], ["Ga", 0.8333, 0.6667, 0.1094], ["Ga", 0.8333, 0.1667, 0.1094], ["N", 0.1667, 0.6667, 0.1229], ["N", 0.3333, 1.0, 0.1229], ["N", 0.1667, 0.1667, 0.1229], ["N", 0.3333, 0.5, 0.1229], ["N", 0.5, 0.8333, 0.1229], ["N", 0.5, 0.3333, 0.1229], ["N", 0.6667, 0.6667, 0.1229], ["N", 0.8333, 1.0, 0.1229], ["N", 0.6667, 0.1667, 0.1229], ["N", 0.8333, 0.5, 0.1229], ["N", 0.0, 0.8333, 0.1229], ["N", 1.0, 0.3333, 0.1229], ["Ga", 0.1667, 0.6667, 0.1641], ["Ga", 0.3333, 1.0, 0.1641], ["Ga", 0.1667, 0.1667, 0.1641], ["Ga", 0.3333, 0.5, 0.1641], ["Ga", 0.5, 0.8333, 0.1641], ["Ga", 0.5, 0.3333, 0.1641], ["Ga", 0.6667, 0.6667, 0.1641], ["Ga", 0.8333, 1.0, 0.1641], ["Ga", 0.6667, 0.1667, 0.1641], ["Ga", 0.8333, 0.5, 0.1641], ["Ga", 0.0, 0.8333, 0.1641], ["Ga", 1.0, 0.3333, 0.1641], ["N", 0.0, 0.5, 0.1776], ["N", 0.1667, 0.8333, 0.1776], ["N", 0.0, 0.0, 0.1776], ["N", 0.1667, 0.3333, 0.1776], ["N", 0.3333, 0.6667, 0.1776], ["N", 0.3333, 0.1667, 0.1776], ["N", 0.5, 0.5, 0.1776], ["N", 0.6667, 0.8333, 0.1776], ["N", 0.5, 0.0, 0.1776], ["N", 0.6667, 0.3333, 0.1776], ["N", 0.8333, 0.6667, 0.1776], ["N", 0.8333, 0.1667, 0.1776], ["Ga", 0.0, 0.5, 0.2188], ["Ga", 0.1667, 0.8333, 0.2188], ["Ga", 0.0, 0.0, 0.2188], ["Ga", 0.1667, 0.3333, 0.2188], ["Ga", 0.3333, 0.6667, 0.2188], ["Ga", 0.3333, 0.1667, 0.2188], ["Ga", 0.5, 0.5, 0.2188], ["Ga", 0.6667, 0.8333, 0.2188], ["Ga", 0.5, 0.0, 0.2188], ["Ga", 0.6667, 0.3333, 0.2188], ["Ga", 0.8333, 0.6667, 0.2188], ["Ga", 0.8333, 0.1667, 0.2188], ["N", 0.1667, 0.6667, 0.2323], ["N", 0.3333, 1.0, 0.2323], ["N", 0.1667, 0.1667, 0.2323], ["N", 0.3333, 0.5, 0.2323], ["N", 0.5, 0.8333, 0.2323], ["N", 0.5, 0.3333, 0.2323], ["N", 0.6667, 0.6667, 0.2323], ["N", 0.8333, 1.0, 0.2323], ["N", 0.6667, 0.1667, 0.2323], ["N", 0.8333, 0.5, 0.2323], ["N", 0.0, 0.8333, 0.2323], ["N", 1.0, 0.3333, 0.2323], ["H", 0.3333, 1.0, 0.2538], ["H", 0.1667, 0.1667, 0.2538], ["H", 0.3333, 0.5, 0.2538], ["H", 0.5, 0.8333, 0.2538], ["H", 0.6667, 0.6667, 0.2538], ["H", 0.6667, 0.1667, 0.2538], ["H", 0.8333, 0.5, 0.2538], ["H", 0.0, 0.8333, 0.2538], ["H", 1.0, 0.3333, 0.2538], ["O", 0.7178, 0.4552, 0.6805], ["O", 0.873, 0.2768, 0.8066], ["O", 0.342, 0.6102, 0.7595], ["O", 0.5048, 0.5052, 0.9658], ["Ga", 0.4846, 0.5082, 0.8278], ["O", 0.6585, 0.3395, 0.6295], ["O", 0.7717, 0.9876, 0.8391], ["O", 0.8317, 0.6321, 0.73], ["O", 0.8106, 0.2828, 0.6708], ["O", 0.1195, 0.1436, 0.9062], ["O", 0.5312, 0.9853, 0.9595], ["Ga", 0.8419, 0.2482, 0.7684], ["Ga", 0.9541, 0.0089, 0.9211], ["O", 0.4274, 0.2352, 0.8821], ["Ga", 0.2534, 0.2499, 0.712], ["O", 0.6719, 0.2342, 0.7594], ["Ga", 0.3545, 0.8345, 0.9435], ["Ga", 0.9877, 0.7808, 0.7138], ["O", 0.7608, 0.0554, 0.7628], ["Ga", 0.4816, 0.7348, 0.7843], ["O", 0.6432, 0.6375, 0.6738], ["Ga", 0.6686, 0.5088, 0.6472], ["O", 0.3221, 0.1486, 0.7297], ["O", 0.6362, 0.4364, 0.9149], ["Ga", 0.992, 0.3487, 0.947], ["O", 0.1583, 0.8456, 0.7307], ["O", 0.8383, 0.1827, 0.9625], ["O", 0.1663, 0.8395, 0.631], ["O", 0.3485, 0.073, 0.79], ["O", 0.3301, 0.9526, 0.6791], ["O", 0.8378, 0.6562, 0.6294], ["O", 0.5208, 0.5136, 0.6287], ["O", 0.8006, 0.1514, 0.6258], ["O", 0.505, 0.6776, 0.8182], ["O", 0.0286, 0.0516, 0.9584], ["O", 0.6468, 0.3131, 0.9646], ["O", 0.5957, 0.4639, 0.8066], ["Ga", 0.6362, 0.4602, 0.9518], ["Ga", 0.7841, 0.9029, 0.7521], ["Sr", 0.226, 0.4425, 0.8775], ["O", 0.0012, 0.6686, 0.6774], ["Ga", 0.2012, 0.4282, 0.764], ["O", 0.9911, 0.4982, 0.9627], ["O", 0.2585, 0.4222, 0.7219], ["Ga", 0.4236, 0.9985, 0.8129], ["O", 0.2359, 0.2842, 0.7743], ["Sr", 0.2074, 0.0576, 0.8623], ["O", 0.9853, 0.8891, 0.6822], ["Ga", 0.0151, 0.4546, 0.8182], ["Ga", 0.5809, 0.0396, 0.7605], ["O", 0.1137, 0.2884, 0.629], ["O", 0.5479, 0.5381, 0.8651], ["O", 0.0107, 0.3702, 0.7497], ["O", 0.4859, 0.9779, 0.7262], ["Sr", 0.8141, 0.6409, 0.7862], ["Ga", 0.7394, 0.7507, 0.9378], ["Ga", 0.3205, 0.9891, 0.7163], ["Ga", 0.0635, 0.3462, 0.7137], ["Ga", 0.2958, 0.8112, 0.8753], ["Ga", 0.1309, 0.1442, 0.6469], ["Ga", 0.9019, 0.3798, 0.8796], ["O", 0.864, 0.8796, 0.786], ["O", 0.9418, 0.9135, 0.7338], ["O", 0.7445, 0.9375, 0.7113], ["Ga", 0.1769, 0.2785, 0.8115], ["O", 0.8952, 0.8231, 0.9162], ["O", 0.3133, 0.3533, 0.8377], ["O", 0.8587, 0.5212, 0.8745], ["Ga", 0.6806, 0.5602, 0.7065], ["O", 0.7917, 0.6389, 0.961], ["O", 0.0092, 0.3984, 0.9106], ["O", 0.0606, 0.4358, 0.6824], ["O", 0.6762, 0.8302, 0.6303], ["Ga", 0.8931, 0.9418, 0.8225], ["Ga", 0.6586, 0.1788, 0.6473], ["Ga", 0.7535, 0.1416, 0.835], ["O", 0.1104, 0.7716, 0.8782], ["O", 0.7058, 0.8566, 0.9646], ["Ga", 0.8961, 0.4779, 0.6711], ["O", 0.1569, 0.4369, 0.802], ["Ga", 0.7699, 0.997, 0.6491], ["O", 0.0747, 0.0952, 0.8222], ["O", 0.5997, 0.1392, 0.8208], ["O", 0.4539, 0.718, 0.6962], ["O", 0.4907, 0.053, 0.6272], ["Ga", 0.9733, 0.3023, 0.6502], ["O", 0.5216, 0.4877, 0.7274], ["O", 0.6016, 0.7523, 0.7544], ["O", 0.7455, 0.2191, 0.8698], ["O", 0.9861, 0.469, 0.6326], ["O", 0.3431, 0.4075, 0.9185], ["O", 0.9039, 0.7953, 0.8396], ["Sr", 0.5102, 0.1634, 0.9222], ["Sr", 0.9858, 0.6579, 0.9229], ["Ga", 0.5275, 0.6678, 0.6501], ["O", 0.0544, 0.1768, 0.7182], ["Ga", 0.2095, 0.2253, 0.9402], ["O", 0.1973, 0.8208, 0.9593], ["Ga", 0.3227, 0.0139, 0.6448], ["O", 0.3339, 0.9333, 0.846], ["O", 0.3545, 0.673, 0.9586], ["Ga", 0.9674, 0.6783, 0.852], ["Sr", 0.6054, 0.7855, 0.8702], ["O", 0.0321, 0.4057, 0.8533], ["O", 0.6249, 0.0044, 0.6672], ["Sr", 0.1321, 0.0185, 0.7695], ["O", 0.7835, 0.0015, 0.9141], ["Ga", 0.5733, 0.9125, 0.7013], ["Ga", 0.4233, 0.5704, 0.94], ["Sr", 0.6288, 0.3417, 0.8479], ["Ga", 0.9897, 0.8003, 0.6495], ["O", 0.3745, 0.6679, 0.6332], ["Ga", 0.4866, 0.4139, 0.8942], ["O", 0.4754, 0.8995, 0.7865], ["O", 0.5764, 0.6804, 0.9187], ["Sr", 0.4867, 0.2984, 0.7674], ["O", 0.3772, 0.9125, 0.9093], ["O", 0.9405, 0.1098, 0.6664], ["O", 0.2501, 0.2083, 0.6758], ["O", 0.0023, 0.9708, 0.6289], ["O", 0.289, 0.1412, 0.6272], ["O", 0.9741, 0.5951, 0.817], ["Ga", 0.4515, 0.6101, 0.7282], ["O", 0.3537, 0.6866, 0.8775], ["Ga", 0.9313, 0.0076, 0.701], ["Ga", 0.7084, 0.0101, 0.947], ["Sr", 0.2355, 0.6909, 0.6708], ["O", 0.3377, 0.1914, 0.958], ["O", 0.152, 0.3411, 0.9605]]}, "definitions": "The barrier for holes is the channel's valence edge less the insulator's, and that for electrons is the insulator's conduction edge less the channel's. By our own rule, the glass's valence edge passes over one filled level for every 20 anions, which in oxides usually puts it 0.2 to 0.7 eV under the highest, and with nitrogen can put it further. Its conduction edge passes over up to as many empty levels that are spread over fewer than ten atoms.", "run_times": ["r²SCAN and HSE06 on the channel's crystal (4 atoms): 11 s on 16 vCPUs (Intel Xeon).", "melt, quench and vibrations of the glass with PET-MAD, 6 runs (120 atoms): 3,420 to 3,560 s each on 4 vCPUs (AMD EPYC).", "r²SCAN relaxation of the glass in the DFT code, 6 runs (120 atoms): 211 to 1,237 s each on 16 vCPUs (AMD EPYC).", "levels of the glass in the DFT code, once with HSE06 and twice with dielectric-dependent PBE0, 6 runs (120 atoms): 498 to 1,607 s each on 16 vCPUs (AMD EPYC, Intel Xeon).", "melt and quench of the insulator on the channel with PET-MAD, 10 runs (297 atoms): 1,267 to 2,185 s each on 16 vCPUs (AMD EPYC).", "r²SCAN relaxation of the stack in the DFT code, 10 runs (387 atoms): 347 to 1,345 s each on 16 vCPUs (AMD EPYC, Intel Xeon)."]}